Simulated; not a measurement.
{"formula": "FeMoO4F", "space_group": "C2/c", "property": "refractive index and optical absorption", "method": {"name": "r²SCAN+U by independent particles, moved to HSE06's gap, without excitons, local fields, phonons or spin–orbit coupling", "program": "dft", "known_error": "We have no test on magnets, and in our tests on 54 other crystals with direct gaps over 1.2 eV, it missed the refractive index measured below the gap by 3% on average."}, "notes": ["In a magnet one shift for all transitions is crude, and those within an ion's own shell, which colour many such crystals, are missing.", "The onsets share the error of HSE06's gap. In our tests on 44 magnetic insulators of 3d metals, HSE06 missed the measured gap, mostly an edge of absorption, by 0.7 eV on average, and was usually too wide.", "The remaining notes are on the crystal's structure and ground state.", "In our tests on oxides, the gap in r²SCAN with a U missed measured ones by 0.5 eV on average, and was about as often too wide as too narrow.", "r²SCAN+U can choose the wrong magnetic order, or give one to a crystal that really has none."], "values": {"refractive_index_at_long_wavelengths": 1.99, "electronic_permittivity": 3.97, "refractive_index_at_589_nm": 2.06, "refractive_index_at_589_nm_by_polarisation": {"along c": 2.0, "along b": 2.06, "perpendicular to the bc plane": 2.13}, "birefringence_at_long_wavelengths": 0.114, "birefringence_at_589_nm": 0.137, "abbe_number": 19, "onset_of_direct_absorption_at_1_per_μm_eV": 4.0, "onset_above_band_gap_eV": 0.12, "onset_of_direct_absorption_at_10_per_μm_eV": 4.25, "direct_absorption_at_589_nm_per_μm": 0, "efficiency_of_an_ideal_solar_cell_0.5_μm_thick_by_direct_absorption_percent": 0.0}, "structure": {"cell": {"a": 7.897, "b": 7.713, "c": 7.639, "beta": 119.96}, "sites": [["Fe", "4a", 0, 0, 0], ["Mo", "4e", 0, 0.3851, 0.25], ["O", "8f", 0.0193, 0.2504, 0.4459], ["O", "8f", 0.2113, 0.4843, 0.8446], ["F", "4e", 0, 0.9419, 0.25]], "relaxed_in": "r²SCAN+U (U = 2.5 eV on Fe and 2.7 eV on Mo)", "starting_structure": "a calculated one from the Open Quantum Materials Database"}, "ground_state": {"method": "r²SCAN+U", "program": "dft", "energy_above_hull_meV_per_atom": 3, "magnetic_order": "antiferromagnetic"}, "notes_on_the_results": {"notes": ["Every transition is moved up by 0.97 eV, which makes the least direct gap 3.91 eV, as in HSE06. The band gap in HSE06 is 3.88 eV, and without phonons nothing is absorbed between the two.", "The transition across r²SCAN+U's least direct gap is forbidden or nearly so: its Kane energy 2|p|²/m is under 0.01 eV. The first transition at that point whose mean Kane energy is 1 eV or more lies 2.07 eV higher.", "The polarisations' onsets lie close together: their spread, from where one reaches 1 per μm to where all do, is 0.08 eV.", "Up to 11 eV, the mean ε₂, smoothed by 0.1 eV, has peaks of 4.2 at 4.8 eV, 6.1 at 6.4 eV and 4.6 at 8.5 eV.", "The remaining notes are on the crystal's structure and ground state.", "The crystal's relaxation began in space group P-1 with 14 atoms in the primitive cell, and ended within 0.03 Å of the higher symmetry of space group C2/c."]}, "run_times": {"this_property": ["HSE06 single point with band energies (28 atoms, 20 k-points, bands at 7 k-points, spin-polarised): 57 s on 16 vCPUs (AMD EPYC).", "r²SCAN+U single point with independent-particle optics (28 atoms, 90 k-points, 248 bands, k·p interpolation between the k-points, spin-polarised): 2.1 min on 16 vCPUs (AMD EPYC).", "r²SCAN+U single point with independent-particle optics (28 atoms, 90 k-points, 1 k-point for the optics, 85 empty bands, spin-polarised): 57 s on 16 vCPUs (AMD EPYC).", "Together these used 64 vCPU-minutes."]}}